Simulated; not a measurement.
{"formula": "CaNb2F12", "space_group": "C2", "property": "lattice thermal conductivity", "of": {"temperature_K": 300}, "method": {"name": "the phonons' Boltzmann equation with three-phonon, four-phonon and isotope scattering, and wave-like tunnelling between branches, on forces from r²SCAN+rVV10", "program": "The DFT code, phono3py 4.13 and FourPhonon 1.3, with our own scripts for the force constants", "known_error": "In our tests near 300 K, some in PBEsol, crystals that were too anharmonic for this method or had imaginary modes came out at 0.3 to 4 times the measured value."}, "notes": ["The crystal is taken as perfectly ordered, and any mixing of its elements on one kind of site, as in a solid solution, would usually lower the conductivity, and greatly if their masses differ widely.", "An element's sites are numbered in the order in which the structure lists them.", "Wavevectors q are in the reciprocal axes of the conventional cell.", "The remaining notes are on the crystal's structure and ground state.", "The gap of a halide in r²SCAN+rVV10 is typically 25 to 35% too narrow, by our tests."], "caution": "Some of these results are doubtful; see the notes after them.", "values": {"conductivity_W_per_m_K": null}, "structure": {"cell": {"a": 5.071, "b": 8.723, "c": 9.766, "beta": 100.72}, "sites": [["Ca", "2a", 0, 0, 0], ["Nb", "4c", 0.0998, 0.6659, 0.2802], ["F", "4c", 0.0938, 0.8156, 0.8551], ["F", "4c", 0.1008, 0.5186, 0.8548], ["F", "4c", 0.153, 0.1639, 0.8545], ["F", "4c", 0.1852, 0.6653, 0.6256], ["F", "4c", 0.2081, 0.0067, 0.6257], ["F", "4c", 0.2106, 0.3259, 0.6254]], "relaxed_in": "r²SCAN+rVV10", "starting_structure": "a guess, made by putting other elements into another crystal's structure, and relaxing or resizing it with learned potentials"}, "ground_state": {"method": "r²SCAN+rVV10", "program": "dft", "energy_above_hull_meV_per_atom": 6, "magnetic_order": "none"}, "notes_on_the_results": {"notes": ["The conductivity isn't settled, since at 300 K the calculated widths of its phonons are on average 9.5% of their frequencies, and we trust this perturbation theory only up to 8%. Without four-phonon scattering, whose calculated rates are unsure once they are so high, the mean width would be 5.1%. The fitted force constants give no imaginary phonon.", "Much of the heat would pass by tunnelling between modes, which this method overestimates in a crystal of weakly bound layers, chains or molecules. The solution itself came to 0.79 W/(m K), as a mean over directions. That and the figures below may be far off, and count as no values. In our tests, crystals that were too anharmonic mostly came out at 0.4 to 0.9 times their measured conductivities, but CuI at 4 times. The force constants were fitted to the forces in 142 randomly displaced supercells, with Born charges found by perturbation theory with r²SCAN.", "By direction, the solution came to 0.82 W/(m K) along a, 0.76 along b and 0.80 along c, and its principal values are 0.76, 0.77 and 0.84. The lowest lies along b. The lowest isn't settled, since much of it is tunnelling between modes, which this method overestimates across weakly bound layers or chains.", "The heat capacity is 2.40 MJ/(m³ K). In displacements as large as classical thermal motion's, the cubic forces are 19% of the harmonic ones. The strongest bonds set that figure, which says little of a loosely held atom. Over all the modes, most of which carry little heat, the phonons' widths are on average 9.5% of their frequencies, and would be 5.1% without four-phonon scattering. Four-phonon collisions make 27% of the scattering of those that carry the heat.", "Half of the heat is carried by phonons below 37 cm⁻¹, and nine tenths below 585, in a spectrum that reaches 756 and whose widest gap runs from 357 to 468. Half is carried by free paths of over 2.6 nm, in modes that hold 1.4% of the heat capacity. Half is carried by phonons that are faster than 1.7 km/s, and half by those that live longer than 1.8 ps. These medians follow whichever modes still carry the heat, so more scattering can raise them.", "By frequency, in steps of 100 cm⁻¹ from zero, the shares of the heat are 70, 8, 5, 1, 1, 8 and 5%, with 2% above 700. By branch, counted from the lowest at each wavevector, the first 6 carry 27, 20, 17, 1, 1 and 1%, and the other 39 together 32%.", "These are the 8 modes with the largest shares of the heat on this mesh of 550 wavevectors, each with its number of equivalent wavevectors, its frequency, speed and lifetime, and their joint share: branch 1 at q = (1/11, 0, 0), ×2, 3 cm⁻¹, 4.9 km/s, 8.5 ps, 6.0%; branch 1 at q = (0, 0, 1/5), ×2, 5 cm⁻¹, 3.1 km/s, 6.2 ps, 2.2%; branch 3 at q = (0, 0, 1/5), ×2, 24 cm⁻¹, 3.2 km/s, 5.0 ps, 1.9%; branch 3 at q = (1/11, 0, 0), ×2, 18 cm⁻¹, 3.0 km/s, 7.2 ps, 1.9%; branch 2 at q = (0, 1/5, 1/5), ×4, 22 cm⁻¹, 2.0 km/s, 6.6 ps, 1.7%; branch 3 at q = (0, 1/5, 0), ×2, 22 cm⁻¹, 2.7 km/s, 5.5 ps, 1.7%; branch 3 at q = (1/11, 1/5, 0), ×4, 26 cm⁻¹, 2.6 km/s, 3.9 ps, 1.6%; branch 2 at q = (1/11, 1/5, 0), ×4, 20 cm⁻¹, 2.1 km/s, 5.1 ps, 1.4%. The modes nearest Γ also stand for the longer waves that the mesh misses, so their shares, and those of the lowest frequencies, depend on the mesh. The four-phonon rates are sampled at random, so the lifetime and share of a mode that is scattered mostly that way can be far off.", "It would be 29% higher without four-phonon scattering, the same with one isotope of each element, and the same by relaxation times. Tunnelling between modes gives 54% of it, or 0.43 W/(m K), which is left out of the shares of the heat above. Our own correction for the longest sound waves, which phono3py's mesh samples poorly, gives 5% of the conductivity. In grains of 100 nm, whose walls scatter every phonon, it is 0.76 W/(m K), or 96% as much. That includes 0.43 W/(m K) of tunnelling, which was calculated again with the walls' scattering added to the modes' widths. Of the heat in those grains, tunnelling aside, half is carried below 40 cm⁻¹ and nine tenths below 589, and the lowest three branches carry 61%. Tunnelling isn't calculated again for the mean values without four-phonon scattering and with one isotope of each element, but is held at 0.43 W/(m K).", "By the fitted force constants, the lowest optical mode at Γ is 55 cm⁻¹, moving the atoms mostly along b, with 62% of its kinetic energy on F (13% on F5 and 12% on F4) and 38% on Nb; and the lowest mode of the waves that double the cell, at q = (0, 0, 1/2), is 19 cm⁻¹, moving the atoms mostly along b, with 50% of its kinetic energy on F (10% on F3) and 41% on Nb. Under 40 cm⁻¹ the fit can be off by tens of cm⁻¹, and can hide a weak instability. A mode can be low because its atoms are heavy, so these shares needn't show which atom is held most loosely.", "At 300 K its phonons are strongly damped. Heat then also shifts their frequencies, which is left out, and can change the value by a third or more.", "In its harmonic spectrum, by frozen waves, a mode at Γ or on the zone's boundary is too soft, beside the calculation's noise, to be sure of its frequency or that it's real.", "The remaining notes are on the crystal's structure and ground state.", "The crystal's relaxation began in space group P1 with 15 atoms in the primitive cell, and ended within 0.03 Å of the higher symmetry of space group C2."]}, "run_times": {"this_property": ["Drawing of randomly displaced supercells: 3 s on 4 vCPUs (AMD EPYC).", "r²SCAN+rVV10 single point, 124 runs: from 6 s (75 atoms, 3 k-points) to 14 s (75 atoms, 6 k-points) on 16 vCPUs (AMD EPYC), summing to 19 min.", "r²SCAN+rVV10 single point, 22 runs (45 atoms, 6 k-points): 13 to 17 s each on 4 vCPUs (AMD EPYC), summing to 5.5 min.", "r²SCAN DFPT permittivity and Born charges with their ground state (15 atoms, 60 k-points, further k-points of its own for the field's response): 15 s on 16 vCPUs (AMD EPYC).", "phono3py and FourPhonon, phonon Boltzmann transport with three-phonon scattering and randomly sampled four-phonon processes, after a fit of force constants to given forces (15 atoms, 550 three-phonon q-points): 10 min on 16 vCPUs (AMD EPYC).", "Together these used 8.3 vCPU-hours."]}}